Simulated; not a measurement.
{"material": "amorphous Ti₇₃Ta₁₄Zn₁₃ oxide", "nominal_atomic_percent": {"O": 65.99, "Ta": 4.76, "Ti": 24.83, "Zn": 4.42}, "how_its_cells_were_made": "The learned potential PET-MAD-S 1.6 cooled 6 melts of about 99 atoms (starting temperature 2900 to 3400 K) at 63 to 76 K/ps, with its pressure corrected to DFT's, to 45% of their starting temperature, and then to 300 K in a few ps. VASP, in r²SCAN+rVV10 without spin, then relaxed each glass's atoms and volume at 0 K. Springs kept the hot anions from pairing. So fast a quench leaves more disorder than a real glass has, and the composition may really crystallise or unmix.", "cell": "Number 5 of 6. One cell's values scatter about the glass's.", "atoms_in_the_cell": {"O": 67, "Ta": 6, "Ti": 24, "Zn": 4}, "structure": {"method": "A learned potential's quench, last relaxed in r²SCAN+rVV10 by our DFT code.", "cubic_cell_side_angstrom": 10.581, "positions_angstrom": {"O": [[9.39, 7.25, 7.48], [10.44, 7.89, 10.0], [3.13, 6.34, 0.66], [7.36, 5.64, 5.3], [9.18, 4.53, 7.01], [4.15, 0.26, 0.11], [7.08, 6.16, 8.73], [8.54, 8.83, 5.17], [9.74, 2.66, 0.36], [0.02, 9.52, 7.27], [2.07, 2.39, 1.24], [5.9, 9.76, 2.23], [0.65, 5.89, 6.28], [7.12, 3.94, 10.12], [4.55, 0.69, 3.54], [5.48, 8.4, 0.09], [8.34, 9.19, 1.98], [4.82, 3.88, 5.77], [4.5, 3.87, 10.5], [0.48, 3.0, 6.83], [2.51, 8.03, 7.14], [3.7, 1.93, 6.84], [7.81, 10.13, 7.47], [5.51, 0.65, 5.99], [2.43, 8.55, 9.94], [5.64, 1.68, 8.76], [2.46, 6.7, 3.26], [4.53, 6.51, 5.96], [2.99, 2.49, 4.38], [4.71, 9.29, 7.99], [8.93, 10.27, 9.92], [0.33, 1.86, 3.14], [0.45, 0.1, 0.88], [7.32, 7.38, 3.23], [0.58, 5.9, 1.09], [0.68, 0.91, 8.8], [6.08, 1.87, 0.99], [8.95, 1.88, 8.14], [9.65, 0.92, 5.73], [8.17, 1.48, 2.19], [0.71, 8.31, 5.2], [10.09, 10.14, 3.67], [2.53, 4.19, 7.44], [4.36, 6.2, 8.74], [6.04, 8.42, 5.61], [1.92, 0.04, 4.07], [2.82, 9.36, 2.0], [8.09, 7.68, 0.19], [7.23, 2.8, 6.48], [5.38, 5.34, 3.57], [0.22, 8.33, 2.18], [9.71, 6.61, 3.82], [1.36, 6.25, 8.65], [3.4, 4.26, 2.63], [4.84, 7.67, 3.05], [8.94, 3.04, 4.54], [1.88, 0.63, 6.4], [5.86, 6.16, 1.02], [8.23, 4.25, 1.91], [2.85, 1.95, 9.35], [3.76, 9.4, 5.1], [6.13, 2.79, 3.53], [7.45, 0.47, 4.24], [0.93, 3.5, 9.28], [9.64, 5.27, 9.39], [5.49, 4.16, 8.02], [0.78, 4.54, 3.36]], "Ta": [[7.08, 9.99, 5.81], [5.63, 5.26, 9.94], [0.51, 10.19, 5.48], [1.79, 3.04, 3.0], [4.14, 9.25, 9.78], [0.84, 1.95, 10.37]], "Ti": [[0.73, 7.59, 6.97], [9.08, 8.36, 3.52], [4.65, 3.66, 4.01], [4.07, 5.12, 7.24], [1.57, 6.94, 10.27], [9.18, 1.42, 3.74], [8.76, 6.81, 9.12], [1.12, 10.0, 2.43], [5.59, 2.35, 7.05], [7.82, 2.87, 0.79], [4.62, 2.03, 10.17], [6.31, 0.99, 2.66], [9.45, 0.17, 8.26], [0.75, 6.36, 2.87], [3.53, 0.78, 5.31], [6.08, 6.77, 4.52], [3.91, 6.11, 2.24], [9.56, 9.06, 0.52], [9.18, 2.7, 6.51], [6.71, 8.03, 1.48], [2.05, 2.24, 7.69], [4.14, 8.27, 6.53], [0.41, 4.7, 7.88], [4.19, 9.44, 3.13]], "Zn": [[9.3, 6.09, 5.67], [9.72, 4.73, 0.67], [7.21, 4.84, 7.21], [7.61, 4.24, 3.76]]}}, "density": {"method": "The volume that VASP's r²SCAN+rVV10 gave after the learned potential's quench.", "known_error": "It was 4% from the measured density (root mean square) in 45 oxide glasses and dense films.", "g_per_cm3": 5.0}, "thermal_conductivity": {"method": "Calculated by the harmonic theory of Allen and Feldman, in r²SCAN+rVV10 without spin, by our plane-wave PAW DFT code. That relaxed the cell's atoms again at its volume, to 0.003 eV/Å, and found its force constants by perturbation theory, at 500 eV and Γ. They were interpolated to 4×4×4 wavevectors, with the long-ranged forces of the Born charges. A mode's diffusivity sums its couplings to the others by the heat flux, and we gave that sum's delta function a Gaussian's standard deviation of 1.2 meV, which is four spacings of the lower half of the modes. The modes have Bose–Einstein statistics, and the structure is frozen at every temperature. Anharmonicity, the long free paths of sound waves, any electrons' heat and a film's interfaces are left out.", "known_error": "It usually reads low, and it failed its check on films. For about 55 bulk oxide glasses at room temperature, it gave a median 0.8 of the measured value, and 0.65 to 1.1 for eight in ten. About a quarter of those were measured as diffusivities, which we multiplied by our own heat capacities. For 19 oxide and nitride films the median was 0.8 too, but that range was 0.5 to 1.6, and it predicted the changes between one laboratory's films no better than assuming none. In–Zn and In–Ga–Zn oxides read 0.45 to 0.75, and no oxide of Hf or Zr could be checked. Other temperatures are nearly unchecked, and the cold values can be much lower still, as Si₃N₄'s was at 100 K.", "at_300_k_w_per_m_k": 1.01, "along_x_y_and_z_at_300_k_w_per_m_k": [1.11, 0.954, 0.954], "by_temperature_w_per_m_k": {"100 K": 0.453, "150 K": 0.664, "200 K": 0.818, "250 K": 0.928, "300 K": 1.01, "400 K": 1.11, "500 K": 1.16, "600 K": 1.2}}, "dielectric_response": {"method": "Perturbation theory in r²SCAN+rVV10 by our DFT code, on a shifted 2×2×2 mesh, with the ions' part from the harmonic modes at Γ. One soft mode can dominate that part in a cell.", "known_error": "These weren't themselves checked against measurements. In 356 oxide cells both constants were a median 2% above those of a method in VASP, whose static constant erred by about 25% against measured oxides. That one was 1.6 to 1.8 times too high for five of nine films with much La or Zr, and only 0.4 to 0.6 of the four highest measured constants, those of Nb₂O₅, SrTa₂O₆, LaLuO₃ and a bismuth borate.", "electronic_dielectric_constant": 5.24, "static_dielectric_constant": 27.2, "mean_born_charges_e": {"O": -2.59, "Ta": 6.17, "Ti": 5.29, "Zn": 2.38}}, "run_times": ["r²SCAN+rVV10 relaxation, perturbation theory with a field and Allen–Feldman sums in our DFT code (101 atoms): 508 s on 16 vCPUs (AMD EPYC)."]}